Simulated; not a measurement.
{"step": "cyclo[C(CH3)(SiH2)CHCHCHCH]* → cyclo[C(CH3)(SiH)CHCHCHCH]* + H*", "face": "ScSi(010)", "about": "Part of a network of reactions for the thermal atomic layer deposition of ScSi on itself. The slab was cut from the crystal at rev-vdW-DF2's lattice (a = 3.975, b = 9.870, c = 3.658 Å), and is 7.6 Å thick, with its lowest 50% of atoms held and Sc and Si outermost. In rev-vdW-DF2 it had the lowest surface energy of 26 endings of 9 low-index faces that aren't polar, each in its smallest cell, at chemical potentials midway between those of the film's equilibria with its two neighbouring solids. In rev-vdW-DF2's tests of this slab with Cl, CO and an adatom, a finer k-mesh than the energies' moved an energy of adsorption by up to 0.01 eV (0.6%), a wider cell (where the site was the same) by 0.007 eV (0.3%), and more held layers by 0.02 eV (1.1%), where the percentages are of those energies' mean size. Its low work function can bring the program's warning of density in the vacuum, but 7.5 Å more vacuum moved the energies of HN(CH₃)₂, CH₃ and Br by at most 0.001 eV (0.1% of their binding).", "method": "Plane-wave PAW DFT in our DFT code. rev-vdW-DF2 made the structures and vibrations, from starts that learned potentials proposed, and r²SCAN+rVV10, optB88-vdW and RPBE are single points on those structures. optB88-vdW is close kin to rev-vdW-DF2, so their agreement shows little, and RPBE has no dispersion, so it binds large fragments too weakly. A star marks what is adsorbed. Each fragment is alone in its cell on a clean face, where a film that grows is crowded and rough. Energies are electronic, with no zero-point energy unless they say so. The slab is Sc32Si32, with its lowest 32 atoms held, in a cell of 1.16 nm² by 25 Å, with a dipole correction. Its k-mesh is 2×2 shifted for structures and 3×3 for energies, which are extrapolated from a Gaussian smearing of 0.2 eV. Each energy had a search for lower electronic states. rev-vdW-DF2's also tested for a magnet, and the other methods have spin only where it found one. Wavenumbers are with the slab held still, so by the reduced mass the stretch of a bond to one of its atoms is too low, by up to about half where that atom is much the lighter. Reactants and products are each at their lowest found, and apart, from runs that aren't among those timed here. Atoms count as bonded within 1.22 times the sum of their covalent radii plus 0.1 Å, and hollows of different stacking aren't told apart.", "search": "The learned potential PET-MAD began 18 scans and 40 guesses with the bonds half made, and refined the lowest, which it also tried at 24 other places. Another learned potential climbed from 32 copies of the lowest tops. DFT tried 3 of the lowest paths, and a lower one may exist. Moves between sites and conformers are taken to be faster than the step. One calculator jumped between all these structures, which is the likely cause of any warning on its trajectory's energy.", "known_errors": ["Against 15 barriers of small molecules on Ru, Rh, Ir and NiAl, derived from measurements (three are those of functionals that match molecular beams, one of them RPBE), the mean absolute error was 0.41 eV (46% of the mean size) in rev-vdW-DF2, 0.50 (55%) in r²SCAN+rVV10, 0.35 (39%) in optB88-vdW and 0.16 (18%) in RPBE. On average rev-vdW-DF2 put the 7 from the gas 0.56 eV (77%) too low, the 5 splittings on the surface 0.29 eV (31%) too low and the 3 recombinations 0.28 eV (22%) too high. In rev-vdW-DF2, 29 differences between them of over 0.2 eV (0.87 on average) were 58% off, and 86% had the right sign. So rev-vdW-DF2 missed our pass mark (0.2 eV and 25%, with differences under 50% off and 85% right in sign). RPBE met it. Trends between faces are barely tested. No measured case had a halogen, a precursor or a large ligand, or was on Mo or a silicide.", "A random 162 steps were searched again on PET-MAD alone, about three times as hard and from another seed. In rev-vdW-DF2 its top was over 0.1 eV lower (about 14% of a typical barrier) in 24, and that much higher in 11. Only 10 of the lower ones were converged saddles that lead to the products, and those were at most 0.5 eV lower.", "As a test of the program alone, VASP made r²SCAN+rVV10 single points on the same structures for 1099 steps of smaller fragments without spin. Its barriers differed from our DFT code's by a mean 0.004 eV (0.6% of their mean size), and by at most 0.03."], "outcome": "The top is a saddle that was converged on DFT's forces, with a negative curvature along its mode. DFT relaxations from its two sides gave the structures before and after it. Those could stop at 0.05 eV/Å, so either may be a shelf and no true minimum.", "top_above_the_reactants_eV": {"rev-vdW-DF2": 0.54, "r²SCAN+rVV10": 0.59, "optB88-vdW": 0.61, "RPBE": 0.63, "range": "0.09 eV, 15% of their mean size (0.07 eV without RPBE)"}, "reaction_energy_eV": {"rev-vdW-DF2": -0.1, "r²SCAN+rVV10": -0.09, "optB88-vdW": -0.07, "RPBE": -0.07, "range": "0.03 eV, of values near zero (0.03 eV without RPBE)", "signs": "agree"}, "rates": {"about": "By transition-state theory, at kT/h over the highest in free energy of the top and the two sides, with no tunnelling, diffusion or count of equivalent paths. Where two fragments meet, a constant is per site, and is to be multiplied by both coverages. The adsorbate's atoms vibrate harmonically on a rigid slab, with imaginary modes and those under 50 cm⁻¹ raised to that, which understates the entropy of what is loosely bound.", "°C": [200, 300, 400], "forward": {"rev-vdW-DF2_zero_point_change_to_the_top_eV": -0.12, "rev-vdW-DF2_prefactor_over_the_top_at_300_°C_per_s": "1.2e+13", "log10_rate_constant_per_s": {"rev-vdW-DF2": [8.4, 9.3, 9.9], "r²SCAN+rVV10": [8.0, 8.9, 9.6], "optB88-vdW": [7.8, 8.8, 9.5], "RPBE": [7.5, 8.6, 9.3], "range": [0.9, 0.7, 0.6], "range_without_RPBE": [0.6, 0.5, 0.4]}}, "backward": {"rev-vdW-DF2_zero_point_change_to_the_top_eV": -0.04, "rev-vdW-DF2_prefactor_over_the_top_at_300_°C_per_s": "1.3e+13", "log10_rate_constant_per_s": {"rev-vdW-DF2": [6.6, 7.8, 8.6], "r²SCAN+rVV10": [6.2, 7.5, 8.4], "optB88-vdW": [6.3, 7.6, 8.4], "RPBE": [6.0, 7.3, 8.2], "range": [0.6, 0.5, 0.4], "range_without_RPBE": [0.4, 0.3, 0.2]}}}, "in_rev-vdW-DF2": {"apart": {"cyclo[C(CH3)(SiH2)CHCHCHCH]*": "Si to 2 Sc; H to 1 Sc; C to 1 Sc (×2)", "cyclo[C(CH3)(SiH)CHCHCHCH]*": "Si to 2 Sc and 1 Si; H to 1 Sc; C to 1 Sc", "H*": "H to 2 Sc"}, "along_the_path": {"before": {"eV_against_the_top_on_the_structures_mesh": -0.25, "parting_Si6–H8_Å": 1.6, "bonded": "Si to 2 Sc and 1 Si; H to 1 Sc (×2); C to 1 Sc (×4)"}, "top": {"eV_against_the_top_on_the_structures_mesh": 0.0, "parting_Si6–H8_Å": 2.46, "bonded": "Si to 2 Sc and 1 Si; H to 1 Sc (×2); C to 1 Sc (×2)"}, "after": {"eV_against_the_top_on_the_structures_mesh": -0.58, "parting_Si6–H8_Å": 3.77, "bonded": "Si to 2 Sc and 1 Si; H to 1 Sc; H to 2 Sc; C to 1 Sc (×2)"}}, "at_the_top": {"bonds_to_the_slab_Å": {"Si6–Si(s)": [2.37], "Si6–Sc(s)": [2.63, 2.73], "H7–Sc(s)": [2.04], "H8–Sc(s)": [1.93], "C11–Sc(s)": [2.81], "C13–Sc(s)": [2.74]}, "own_bonds_Å": {"C1–C5": 1.54, "C5–Si6": 1.96, "Si6–H7": 1.63, "C5–C9": 1.49, "C9–C11": 1.38, "C11–C13": 1.46, "C5–C15": 1.49, "C13–C15": 1.38}, "bader_charge_e": -1.24, "bader_charges_e": {"C1": 0.03, "C5": -0.52, "Si6": 0.85, "C9": -0.12, "C11": -0.13, "C13": -0.13, "C15": -0.14}, "work_function_eV": {"clean": 2.93, "with_it": 3.14}, "d_band_centre_of_the_bonded_atoms_when_clean_eV": 1.38, "largest_move_of_a_slab_atom_Å": 0.14, "wavenumbers_cm-1": "376i 61 68 79 131 155 165 187 240 251 270 325 358 432 461 560 578 693 702 779 801 832 848 853 942 988 1034 1038 1049 1125 1156 1188 1207 1263 1343 1358 1416 1422 1441 1446 1485 2931 2998 3017 3067 3080 3099 3102", "structure_Å": "C1 0.00 0.00 4.42; H2 0.11 1.09 4.54; H3 0.48 -0.49 5.28; H4 -1.07 -0.24 4.43; C5 0.63 -0.48 3.10; Si6 -0.30 0.46 1.66; H7 0.49 1.86 1.91; H8 -2.41 -0.77 1.92; C9 2.09 -0.19 2.93; H10 2.53 0.78 3.13; C11 2.75 -1.35 2.60; H12 3.83 -1.46 2.48; C13 1.79 -2.44 2.55; H14 2.04 -3.49 2.37; C15 0.54 -1.94 2.83; H16 -0.39 -2.51 2.94; Si(s) 0.36 -0.07 -0.55; Sc(s) -2.37 -0.05 0.12; Sc(s) 0.12 2.63 0.06; Sc(s) 3.01 -0.07 0.12; Sc(s) 0.59 -2.74 0.10"}}, "run_times": ["a search for a fragment's poses with the learned potential PET-MAD (80 atoms): 776 s on 16 vCPUs (Intel Xeon).", "a search for a step's saddles with the learned potential PET-MAD (80 atoms): 2,633 s on 16 vCPUs (Intel Xeon).", "rev-vdW-DF2 search for a saddle and its ends in our DFT code, with the learned potential PET-MAD choosing the steps, 3 runs (80 atoms): 422 to 4,268 s each on 16 vCPUs (AMD EPYC, Intel Xeon).", "rev-vdW-DF2 relaxation of a slab in our DFT code (64 atoms): 66 s on 16 vCPUs (Intel Xeon).", "rev-vdW-DF2 single point on a slab in our DFT code, with a search for lower electronic states, 3 runs (64 to 80 atoms): 26 to 248 s each on 16 vCPUs (AMD EPYC, Intel Xeon).", "r²SCAN+rVV10 single point on a slab in our DFT code, with a search for lower electronic states, 2 runs (64 to 80 atoms): 99 to 207 s each on 16 vCPUs (AMD EPYC, Intel Xeon).", "optB88-vdW single point on a slab in our DFT code, with a search for lower electronic states, 2 runs (64 to 80 atoms): 34 to 43 s each on 16 vCPUs (AMD EPYC).", "RPBE single point on a slab in our DFT code, with a search for lower electronic states, 2 runs (64 to 80 atoms): 47 to 48 s each on 16 vCPUs (Intel Xeon).", "searches for saddles and their ends with a learned potential, and not DFT (80 atoms): 26 s on one shared H100.", "rev-vdW-DF2 force constants of an adsorbate by finite differences in our DFT code, 3 runs (80 atoms): 371 to 3,808 s each on 16 vCPUs (AMD EPYC, Intel Xeon)."]}